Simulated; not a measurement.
{"formula": "V6O11", "space_group": "Cmcm", "property": "electric field gradients and quadrupole couplings", "method": {"name": "r²SCAN+U (U = 1 eV on V)", "program": "dft", "known_error": "In our tests on 74 crystals, none a known magnet or with a U, 83 quadrupole couplings lay typically 10% from the measured ones, but small ones can be far off, and in four salts with nearly degenerate d orbitals Fe's Mössbauer splittings were mostly 1.6 to 3 times too large."}, "notes": ["The gradients are for atoms at rest. Vzz is the tensor's principal value of largest size. A coupling is the size of eQVzz/h, for the isotope's tabulated quadrupole moment Q (Stone, IAEA, INDC(NDS)-0833, 2021). A site's number counts its element's sites in the structure's order.", "The gradients are those of the magnetic state, whose order, uneven filling of the orbitals or slight distortion can give a site a gradient or an asymmetry that the structure's symmetry forbids. Where it makes a site's atoms differ, the largest is given. An NQR line leaves out the hyperfine field of that order, which would split it.", "The remaining notes are on the crystal's structure and ground state.", "r²SCAN+U can choose the wrong magnetic order, or give one to a crystal that really has none."], "caution": "Some of these results are doubtful; see the notes after them.", "structure": {"cell": {"a": 5.66, "b": 10.011, "c": 13.162}, "sites": [["V", "4a", 0, 0, 0], ["V", "4c", 0, 0.1694, 0.25], ["V", "8d", 0.25, 0.25, 0], ["V", "8f", 0, 0.5009, 0.1488], ["O", "4c", 0, 0.3396, 0.25], ["O", "8f", 0, 0.1647, 0.0867], ["O", "8f", 0, 0.3264, 0.5762], ["O", "8g", 0.2278, 0.5712, 0.25], ["O", "16h", 0.246, 0.0847, 0.5748]], "relaxed_in": "r²SCAN+U (U = 1 eV on V)", "starting_structure": "a calculated one from the Alexandria database"}, "values": {"sites": {"V1": {"Vzz_1e21_V_per_m2": -7.1, "asymmetry": 0.02, "Vzz_axis": "at 48° to its shortest bond (to O)", "isotope": "51V", "quadrupole_coupling_size_MHz": 8.93, "highest_NQR_line_MHz": 1.91}, "V2": {"Vzz_1e21_V_per_m2": -8.62, "asymmetry": 0.7, "Vzz_axis": "along a", "isotope": "51V", "quadrupole_coupling_size_MHz": 10.8, "highest_NQR_line_MHz": 2.2}, "V3": {"Vzz_1e21_V_per_m2": -6.07, "asymmetry": 0.39, "Vzz_axis": "at 49° to its shortest bond (to O)", "isotope": "51V", "quadrupole_coupling_size_MHz": 7.64, "highest_NQR_line_MHz": 1.61}, "V4": {"Vzz_1e21_V_per_m2": -4.71, "asymmetry": 0.55, "Vzz_axis": "towards a neighbouring O", "isotope": "51V", "quadrupole_coupling_size_MHz": 5.92, "highest_NQR_line_MHz": 1.23}, "O1": {"Vzz_1e21_V_per_m2": -4.25, "asymmetry": 0.41, "isotope": "17O", "quadrupole_coupling_size_MHz": 2.63, "highest_NQR_line_MHz": 0.764}, "O2": {"Vzz_1e21_V_per_m2": 1.24, "asymmetry": 0.09, "isotope": "17O", "quadrupole_coupling_size_MHz": 0.77, "highest_NQR_line_MHz": 0.231}, "O3": {"Vzz_1e21_V_per_m2": -2.71, "asymmetry": 0.88, "isotope": "17O", "quadrupole_coupling_size_MHz": 1.68, "highest_NQR_line_MHz": 0.452}, "O4": {"Vzz_1e21_V_per_m2": 4.56, "asymmetry": 0.66, "isotope": "17O", "quadrupole_coupling_size_MHz": 2.82, "highest_NQR_line_MHz": 0.791}, "O5": {"Vzz_1e21_V_per_m2": -3.13, "asymmetry": 0.43, "isotope": "17O", "quadrupole_coupling_size_MHz": 1.94, "highest_NQR_line_MHz": 0.562}}}, "ground_state": {"method": "r²SCAN+U", "program": "dft", "energy_above_hull_meV_per_atom": 54, "magnetic_order": "ferromagnetic"}, "notes_on_the_results": {"notes": ["By Löwdin's projections, V1's d orbitals hold 3.18 electrons, and dxy + dx²−y² − (dxz + dyz)/2 − dz² is −0.37, with z along the axis of Vzz; V2's d orbitals hold 3.16 electrons, and dxy + dx²−y² − (dxz + dyz)/2 − dz² is −0.43, with z along the axis of Vzz; V3's d orbitals hold 3.22 electrons, and dxy + dx²−y² − (dxz + dyz)/2 − dz² is −0.32, with z along the axis of Vzz. These counts move charge from anions to cations, so they compare only between sites with like neighbours, and to about 0.03 electron. A positive imbalance makes Vzz more positive, but uneven p orbitals, which aren't counted, often outweigh it.", "At O1, O2, O3, O4 and O5, a coarser mesh of k-points may change the gradient by up to a quarter, or by 0.04 × 10²¹ V/m² where it is small.", "Where the asymmetry is near 1, Vzz's sign and axis say little.", "The remaining notes are on the crystal's structure and ground state.", "Another structure of this formula, one from the Materials Project in space group P-1, lies 52 meV per atom below the crystal.", "The electrons with a U may settle in several states, and this is the lowest that a search found in this cell.", "The crystal comes out as a metal with its U, which suits insulators: a U favours moments, and an order of charges or orbitals that would open a gap can be missed."]}, "run_times": {"this_property": ["r²SCAN+U single point with electric field gradients, 2 runs (34 atoms, spin-polarised): 61 s (128 k-points) and 94 s (288 k-points) on 16 vCPUs (AMD EPYC).", "r²SCAN+U single point (34 atoms, 240 k-points, spin-polarised): 1.7 min on 16 vCPUs (AMD EPYC).", "Together these used 69 vCPU-minutes."]}}